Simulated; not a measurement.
{"formula": "Li2PdGa", "space_group": "F-43m", "property": "phonon spectrum", "method": {"name": "harmonic phonons by finite displacements in r²SCAN", "program": "The DFT code for the forces and phonopy 4.13 for the interpolation, with our own scripts for the force constants and sums", "known_error": "In our tests on crystals that r²SCAN makes metals without moments, the entropy at 298 K was typically 2% from the measured one and at worst 13% too low (13 crystals), the highest optical frequency at Γ, without any longitudinal shift, typically 4% and at worst 14% (14), and the zone's boundary wasn't tested."}, "notes": ["The force constants are from frozen waves at 6 distinct wavevectors, on a superlattice that is at least 12 Å across.", "The electrons are smeared by 0.15 eV, which weakens any anomaly that comes from the Fermi surface.", "The sums over the modes are given whether or not the crystal survives to each temperature, and leave out anharmonicity, thermal expansion and the electrons' part.", "The k-points can move a metal's low modes far: in our tests a denser mesh raised one by half in one metal, and made a large imaginary one real in another.", "An instability that the Fermi surface causes between the calculated wavevectors could be missed, as could a weak one to a uniform strain.", "The Debye temperature is that of a Debye spectrum with the same mean frequency, and can lie far from the usual one, which rests on the sound waves.", "The dispersion's lines are in the reciprocal axes of the conventional cell, and run from Γ up to the wave that doubles the primitive cell. A point with * is interpolated, which is least sure for the lowest branches, and can make a real mode imaginary."], "values": {"has_imaginary_modes": false, "highest_frequency_cm-1": 432, "optical_frequencies_at_gamma_cm-1": [153, 153, 153, 308, 308, 308, 421, 421, 421], "frequencies_at_zone_boundary_cm-1": {"X": [77, 77, 123, 142, 142, 149, 284, 284, 344, 359, 428, 428], "L": [79, 79, 111, 132, 132, 143, 298, 299, 299, 383, 415, 415]}, "dispersion_cm-1": {"(ζ, 0, 0)": {"ζ = 0": [0, 0, 0, 153, 153, 153, 308, 308, 308, 421, 421, 421], "ζ = 1/4*": [41, 41, 51, 148, 148, 152, 306, 306, 309, 412, 421, 421], "ζ = 1/2": [75, 75, 92, 139, 139, 151, 299, 299, 317, 392, 423, 423], "ζ = 3/4*": [83, 83, 115, 137, 137, 149, 288, 288, 332, 372, 427, 427], "ζ = 1": [77, 77, 123, 142, 142, 149, 284, 284, 344, 359, 428, 428]}, "(ζ, ζ, 0)": {"ζ = 0": [0, 0, 0, 153, 153, 153, 308, 308, 308, 421, 421, 421], "ζ = 1/4*": [28, 55, 81, 144, 148, 149, 302, 305, 309, 408, 419, 422], "ζ = 1/2": [51, 89, 101, 130, 142, 153, 278, 296, 322, 389, 418, 423], "ζ = 3/4*": [67, 93, 111, 128, 139, 155, 271, 286, 345, 366, 424, 425], "ζ = 1": [77, 77, 123, 142, 142, 149, 284, 284, 344, 359, 428, 428]}, "(ζ, ζ, ζ)": {"ζ = 0": [0, 0, 0, 153, 153, 153, 308, 308, 308, 421, 421, 421], "ζ = 1/8*": [25, 25, 56, 150, 151, 151, 307, 307, 308, 416, 420, 420], "ζ = 1/4*": [50, 50, 93, 145, 146, 146, 303, 304, 304, 405, 419, 419], "ζ = 3/8*": [70, 70, 106, 137, 137, 145, 298, 301, 301, 391, 416, 416], "ζ = 1/2": [79, 79, 111, 132, 132, 143, 298, 299, 299, 383, 415, 415]}}, "density_of_states": {"bin_width_cm-1": 25, "percent_of_modes": [0, 1, 6, 10, 7, 19, 6, 0, 0, 0, 2, 12, 6, 4, 3, 5, 14, 4]}, "mean_frequency_cm-1": 233, "mean_frequency_by_element_cm-1": {"Li": 347, "Pd": 105, "Ga": 135}, "debye_temperature_of_the_mean_frequency_K": 448, "widest_gap_cm-1": 112, "branch_groups": [{"branches": 6, "range_cm-1": [0, 156], "kinetic_energy_percent": {"Pd": 49, "Ga": 47}}, {"branches": 6, "range_cm-1": [268, 432], "kinetic_energy_percent": {"Li": 96}}], "zero_point_energy_meV_per_atom": 43.4, "vibrational_free_energy_meV_per_atom": {"50 K": 43, "100 K": 40, "200 K": 25, "298 K": 0, "600 K": -117, "1000 K": -330}, "vibrational_entropy_J_per_K_mol_atoms": {"50 K": 2.9, "100 K": 9.1, "200 K": 20.1, "298 K": 28.3, "600 K": 44.6, "1000 K": 57.1}, "isochoric_heat_capacity_J_per_K_mol_atoms": {"50 K": 5.9, "100 K": 12.2, "200 K": 19.2, "298 K": 21.9, "600 K": 24.1, "1000 K": 24.6}, "isochoric_specific_heat_at_298_K_J_per_g_K": 0.462, "mean_on_site_force_constant_N_per_m": {"Li": 51, "Pd": 82, "Ga": 88}, "rms_displacement_along_one_axis_at_298_K_Å": {"Li": 0.127, "Pd": 0.1, "Ga": 0.1}, "rms_displacement_along_one_axis_at_0_K_Å": {"Li": 0.088, "Pd": 0.042, "Ga": 0.046}}, "structure": {"cell": {"a": 6.045}, "sites": [["Li", "4a", 0, 0, 0], ["Li", "4c", 0.25, 0.25, 0.25], ["Pd", "4b", 0.5, 0.5, 0.5], ["Ga", "4d", 0.75, 0.75, 0.75]], "relaxed_in": "r²SCAN", "starting_structure": "a calculated one from the Materials Project"}, "ground_state": {"method": "r²SCAN", "program": "dft", "energy_above_hull_meV_per_atom": 0, "magnetic_order": "none"}, "notes_on_the_results": {"notes": ["The zone's boundary is listed only where a wave doubles the cell. The softest mode there has 58% of its kinetic energy on Pd and 35% on Ga, and moves the atoms mostly across the wavevector."]}, "run_times": {"this_property": ["r²SCAN single point (4 atoms, 3,456 k-points): 18 s on 4 vCPUs (Intel Xeon).", "r²SCAN single point, 18 runs: from 16 s (8 atoms, 1,728 k-points) to 2.1 min (16 atoms, 864 k-points) on 16 vCPUs, summing to 15 min.", "phonopy, phonon spectrum and thermal properties from given force constants (4 atoms): 3 s on 4 vCPUs (Intel Xeon).", "phonopy, phonon density of states from given force constants (4 atoms): 3 s on 4 vCPUs (Intel Xeon).", "phonopy, phonon dispersion from given force constants (4 atoms): 2 s on 4 vCPUs (Intel Xeon).", "Together these used 4.0 vCPU-hours."]}}